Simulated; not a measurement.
{"formula": "Na2MnGa2O6", "space_group": "C2/m", "property": "effective masses", "method": {"name": "r²SCAN+U without spin–orbit coupling or phonons, as the bare bands' conductivity masses, averaged over each edge's carriers at 300 K", "program": "The DFT code and BoltzTraP2 26.3.1"}, "notes": ["A carrier's mass is the harmonic mean over directions.", "The distance to the next band is the least at one k-point, among the states within 0.1 eV of the edge.", "The moments are held in their order, which a real crystal may have lost at 300 K. Another order, even of nearly the same energy, can halve or double a heavy mass.", "Values are capped at 50 mₑ. A heavier mass is only rough, and the interpolation's noise can make it far too light.", "These masses can depend strongly on the U, and with the same U two codes differed by a quarter in one of our tests. Real carriers in such a crystal may hop as small polarons, which are left out.", "The remaining notes are on the crystal's structure and ground state.", "In our tests on oxides, the gap in r²SCAN with a U missed measured ones by 0.5 eV on average, and was about as often too wide as too narrow.", "r²SCAN+U can choose the wrong magnetic order, or give one to a crystal that really has none."], "caution": "Some of these results are doubtful; see the notes after them.", "structure": {"cell": {"a": 5.077, "b": 8.723, "c": 5.696, "beta": 107.34}, "sites": [["Na", "4g", 0, 0.1679, 0], ["Mn", "2c", 0, 0, 0.5], ["Ga", "4h", 0, 0.3347, 0.5], ["O", "4i", 0.2571, 0, 0.3134], ["O", "8j", 0.2216, 0.1633, 0.6887]], "relaxed_in": "r²SCAN+U (U = 1.7 eV on Mn)", "starting_structure": "a calculated one from the Alexandria database"}, "values": {"electron_mass_mₑ": 8.3, "electron_masses_by_direction_mₑ": {"along b": 3.1, "at 15° from the normal to the ab plane": 35, "at 15° from a": "over 50"}, "electron_density_of_states_mass_mₑ": 18, "effective_density_of_conduction_states_at_300_K_per_cm3": 2e+21, "distance_to_the_next_conduction_band_of_its_spin_eV": 0.02, "hole_mass_mₑ": 2.8, "hole_masses_by_direction_mₑ": {"along b": 1.5, "at 6° from [101]": 3.6, "at 12° from [10−1]": 9.3}, "hole_density_of_states_mass_mₑ": 3.3, "effective_density_of_valence_states_at_300_K_per_cm3": 1.5e+20, "distance_to_the_next_valence_band_of_its_spin_eV": 0.07}, "ground_state": {"method": "r²SCAN+U", "program": "dft", "energy_above_hull_meV_per_atom": 2, "magnetic_order": "antiferromagnetic"}, "notes_on_the_results": {"notes": ["Electrons: 3.11 mₑ along b, 34.9 at 15° from the normal to the ab plane and 74 at 15° from a, with a harmonic mean of 8.25. Their density-of-states mass, with all bands and valleys, is 18.4 mₑ. At the edge's own wavevector, the next band of its spin lies 0.10 eV higher. Among the states within 0.1 eV of the edge, that vertical distance falls to about 0.02 eV.", "The magnetic cell is twice as large as the crystal's primitive cell. That folds the bands, so the next band can be the same one, brought from another wavevector."], "on_the_method": {"known_error": "We have no test on magnets or on bands as narrow as its electrons', whose masses depend strongly on the functional and the U, and whose real carriers often hop as small polarons."}}, "run_times": {"this_property": ["r²SCAN+U single point with band energies, 5 runs (22 atoms, 180 k-points, spin-polarised): from 22 s (bands at 67 k-points) to 2.0 min (bands at 320 k-points) on 16 vCPUs, summing to 4.4 min.", "BoltzTraP2, band interpolation and Boltzmann transport (22 atoms, 18 bands, 520 irreducible k-points): 11 s on 4 vCPUs (AMD EPYC).", "Together these used 71 vCPU-minutes."]}}